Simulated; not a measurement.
{"title": "On bare amorphous Al₂O₃, one Al atom takes 3 Me₂amd", "sort": "removal by an acid", "process": "A model of a step in thermal atomic layer etching. Materials and reagents are varied systematically, so this pair needn't be a known or workable etch.", "surface": "bare amorphous Al₂O₃. The reacting atom is one of the top Al atoms, chosen for its low coordination. It starts with 3 O as neighbours.", "notation": "Each energy is that of its equation's right side less the left, so it's negative where energy is released. What isn't in square brackets is a gas. Me₂amd is N,N'-dimethylacetamidinate.", "series": [{"series": "On oxides, a metal atom takes 3 Me₂amd", "what_changes": "the surface", "here": "bare amorphous Al₂O₃"}, {"series": "On bare amorphous Al₂O₃, one Al atom takes 3 of an anionic ligand", "what_changes": "the ligand", "here": "Me₂amd"}, {"series": "On bare amorphous Al₂O₃, one Al atom takes one Me₂amd after another", "what_changes": "their number", "here": 3}, {"series": "On oxides, a metal atom takes as many Me₂amd as its valence", "what_changes": "the surface", "here": "bare amorphous Al₂O₃"}], "method": {"slab": "The slab was cut from a glass that the learned potential PET-MAD-S 1.6 quenched from the melt, and that r²SCAN+rVV10 relaxed to zero stress. Its lower part is held, and carries three split water molecules. That potential placed the water, and annealed the slab, and r²SCAN+rVV10 then chose among several forms. For this record DFT relaxed all but the 52 held atoms of the slab's 99 (Al₃₆H₆O₅₇), in a periodic cell of 10.36 by 10.70 Å at 90° (1.11 nm²) that is 30 Å high.", "dft": "Plane-wave PAW DFT in our DFT code, with a cutoff of 570 eV (around which the plane waves fade out), the Γ point alone, Gaussian smearing of 0.02 eV and a dipole correction. Each gas is one molecule in a box, at the same cutoff. Structures were converged on r²SCAN+rVV10's own forces, to 0.03 eV/Å unless a doubt says otherwise, by our optimiser, in which a learned potential only chooses the next point. Each energy is then a single point with a search for lower electronic states, magnetic ones included. The values in HSE06-D3(BJ), rev-vdW-DF2, RPBE and ωB97M-V are such single points on r²SCAN+rVV10's structures, and not those methods' own minima or saddles. RPBE has no dispersion term, so can put a state that dispersion binds, as it does a large adsorbed molecule, far too high.", "search": "Each changed surface was searched with the potential PET-MAD-S 1.6, learned from r²SCAN without spin, with D3(BJ) added, in 528 to 624 relaxations from random starts, short hot dynamics, ligands placed anew, hops of anions and hops of protons. Only forms in which every ligand is whole and bonded to the reacting atom, and no other metal atom has moved by over 1.6 Å, were counted. Those counts include a deeper search, from new starts and with more moves of anions, for the surface with 2 Me₂amd on its Al atom and 2 H on its O atoms, the surface with 3 Me₂amd on its Al atom and 3 H on its O atoms and the surface without its Al atom and with 3 H in its place. The vacancy was also searched without the limit on moves, which gained 0.1 eV at most. More starts were then made from these states' forms and their relatives' (with other ligands, or more or fewer, on this slab or a like one), and most were first relaxed and ranked with a second learned potential. Such a start led DFT to the given form of [the surface with 2 Me₂amd on its Al atom and 2 H on its O atoms] and [the surface with 3 Me₂amd on its Al atom and 3 H on its O atoms]. This record's counts and times leave out that ranking, and the starts that weren't kept. Molecules' shapes and spins were searched with the learned potential OrbMol-v2. DFT relaxed the lowest one or few of each, and its own lowest is given. A lower form may exist."}, "known_errors": ["This sort missed our check against whether acetylacetone etches oxide powders continuously, a little or not at all, which tests only an order. Over 9 cases, the energy of an atom's whole removal from one flat face in r²SCAN+rVV10 put 7 of 20 like pairs (35%) in the measured order, where the mark was 75% and chance gives 50%. So these energies alone don't tell which oxides an acid etches. No other acid was tested. Split afterwards, 4 of 6 pairs of one valence were right, but only 3 of the other 14. The likely reason is that these energies lack the entropy of the gas that is used up, and so favour a metal that takes more ligands.", "A search with twice the effort and another seed led DFT to a form of one of the changed surfaces over 0.1 eV lower in 11 of 46 repeated cases (by up to 1.33 eV). Those repeats were made without any deeper search. On halides, slabs with 1.5 to 2.1 times the atoms changed 12 cases' energies by 0.076 eV on average (2.1% of their mean size), and by at most 0.22. VASP, on the same structures and where it found the same total moments, changed 26 cases' energies by 0.035 eV on average (1.3% of their mean size), and by at most 0.18. A finer k-mesh changed 24 cases' energies by 0.007 eV on average (0.2% of their mean size), and by at most 0.08.", "With two or more ligands on the atom, one search alone can miss a far lower form. ", "Molecules and crystals passed our check of the changes between like cases, against measured or tabulated enthalpies, which include the vibrations that these energies lack. r²SCAN+rVV10's mean errors, with their shares of the enthalpies' mean size, were 0.17 eV (5%) for 19 sublimations of halides, 0.10 eV (9%) for 13 gaseous dimers and adducts, 0.31 eV (33%) for 9 gas reactions that each exchange two to four F for Cl (half of it from InF₃ alone) and 0.33 eV (35%) for 4 reactions that form gaseous acetylacetonates. In the first two groups its values mostly lie above the enthalpies. On r²SCAN+rVV10's structures the four shares were 4, 8, 50 and 52% in HSE06-D3(BJ); 11, 10, 39 and 46% in rev-vdW-DF2; 43, 42, 41 and 53% in RPBE; 4, 5, 35 and 24% in ωB97M-V.", "Energies are electronic ones, extrapolated to no smearing, with no zero-point, thermal or entropy terms and no spin–orbit coupling. They hold for this slab and coverage, and the slab's size wasn't varied for this case.", "These are differences between minima. No barrier was calculated, nor any decomposition of the ligands, and each gas is the one written molecule, though some would condense or form larger ones."], "doubts": ["This is one patch of 1.1 nm² of one glass, whose sites differ from each other and from other patches'.", "Some of these results are doubtful; see the notes after them."], "values": [{"quantity": "energy to take up the last ligand from its acid", "definition": "[the surface with 2 Me₂amd on its Al atom and 2 H on its O atoms] + H(Me₂amd) → [the surface with 3 Me₂amd on its Al atom and 3 H on its O atoms]", "eV": {"r²SCAN+rVV10": -0.48, "HSE06-D3(BJ)": -0.46, "rev-vdW-DF2": -0.45, "RPBE": 0.4, "ωB97M-V": -0.46}, "agreement": "The 4 methods with dispersion agree on the sign, and span 0.03 eV, or 6% of r²SCAN+rVV10's value. RPBE, without dispersion, has the opposite sign to r²SCAN+rVV10."}, {"quantity": "energy for the atom to leave with its ligands", "definition": "[the surface with 3 Me₂amd on its Al atom and 3 H on its O atoms] → [the surface without its Al atom and with 3 H in its place] + Al(Me₂amd)₃", "eV": {"r²SCAN+rVV10": 3.3, "HSE06-D3(BJ)": 3.28, "rev-vdW-DF2": 3.01, "RPBE": 0.34, "ωB97M-V": 3.55}, "agreement": "The 4 methods with dispersion agree on the sign, and span 0.54 eV, or 16% of r²SCAN+rVV10's value. RPBE, without dispersion, has the same sign as r²SCAN+rVV10."}, {"quantity": "energy of the whole removal from this site", "definition": "[the starting surface] + 3 H(Me₂amd) → [the surface without its Al atom and with 3 H in its place] + Al(Me₂amd)₃", "eV": {"r²SCAN+rVV10": -1.8, "HSE06-D3(BJ)": -1.73, "rev-vdW-DF2": -1.68, "RPBE": -0.86, "ωB97M-V": -1.64}, "agreement": "The 4 methods with dispersion agree on the sign, and span 0.16 eV, or 9% of r²SCAN+rVV10's value. RPBE, without dispersion, has the same sign as r²SCAN+rVV10."}], "notes": ["With 2 Me₂amd, 1 proton lies under the surface, and no way there was calculated. So that state's energy isn't that of binding on top.", "With 2 Me₂amd, 1 of the surface's own O has changed site. That state's energy includes this, on which the methods can differ much.", "In the search for the surface with 3 Me₂amd on its Al atom and 3 H on its O atoms, the learned potential met a form 0.49 eV below the given one, in which a ligand was no longer bonded to the reacting atom, and which DFT didn't calculate. That form was passed over, so the state may be metastable.", "With 3 Me₂amd, the Al atom has moved 3.2 Å from its site, and is already partly removed.", "Around the vacancy, 1 of the surface's own O has changed site. That state's energy includes this, on which the methods can differ much."], "states": {"about": "All of these are r²SCAN+rVV10's, unless a key names another method. An atom's number is its place in the cell, and a bonded neighbour is any atom within about 1.3 times the sum of the covalent radii. A slab's gap and edges are those of the whole thin slab at its k-points, surface states and underside included, so they aren't the material's own. Where a molecule has no bound empty level, its LUMO is a state of its box. The dipole is the whole cell's, and is positive where its positive end is on top. Numbers differ from state to state. Positions are those of the reacting atom, its ligands and their bonded neighbours, or of the atoms around a vacancy, with the vacuum along +z.", "each": [{"state": "the starting surface", "formula": "Al₃₆H₆O₅₇", "bonded_neighbours_Å": {"Al88": "O71 1.67, O82 1.67, O61 1.76"}, "bonds_that_tie_it_to_the_surface_Å": {"Al88": [1.67, 1.67, 1.76]}, "bader_charges_e": {"Al88": 2.54}, "gap_eV": {"r²SCAN+rVV10": 4.33, "HSE06-D3(BJ)": 5.39}, "band_edges_from_the_vacuum_eV": {"r²SCAN+rVV10": {"highest_filled": -7.2, "lowest_empty": -2.87}, "HSE06-D3(BJ)": {"highest_filled": -8.03, "lowest_empty": -2.64}}, "dipole_e_Å": -0.65, "positions_Å": "O61 0.70 5.59 14.79; O71 -1.60 6.80 16.09; O82 1.18 8.15 15.52; Al88 -0.02 6.99 15.59"}, {"state": "the surface with 2 Me₂amd on its Al atom and 2 H on its O atoms", "formula": "Al₃₆C₈H₂₆N₄O₅₇", "other_starts_relaxed_by_dft_lie_higher_by_eV": [0.45, 0.45, 0.55, 0.61], "bonded_neighbours_Å": {"Al88": "O61 1.81, O71 1.90, O90 1.91, N121 1.95, N106 2.01", "H100": "O71 0.96", "H101": "O53 0.96"}, "bonds_that_tie_it_to_the_surface_Å": {"Al88": [1.81, 1.9, 1.91]}, "ligands'_bonds_to_metal_atoms_Å": ["Me₂amd: N102–Al73 1.92, N106–Al88 2.01", "Me₂amd: N117–Al75 1.92, N121–Al88 1.95"], "rise_from_its_starting_place_Å": 0.87, "bader_charges_e": {"Al88": 2.57, "N102": -1.46, "N106": -1.41, "N117": -1.45, "N121": -1.43, "sum over the ligands": -1.69}, "gap_eV": {"r²SCAN+rVV10": 4.1, "HSE06-D3(BJ)": 4.85}, "dipole_e_Å": 0.75}, {"state": "the surface with 3 Me₂amd on its Al atom and 3 H on its O atoms", "formula": "Al₃₆C₁₂H₃₆N₆O₅₇", "other_starts_relaxed_by_dft_lie_higher_by_eV": [0.27, 0.49, 0.49, 0.93, 0.95, 1.01, 1.04], "bonded_neighbours_Å": {"Al88": "O71 1.90, O90 1.98, N103 1.98, N122 1.99, N107 2.01, N133 2.02, C105 2.41", "H100": "O82 0.96", "H101": "O61 0.99", "H102": "O71 0.96"}, "bonds_that_tie_it_to_the_surface_Å": {"Al88": [1.9, 1.98]}, "ligands'_bonds_to_metal_atoms_Å": ["Me₂amd: N103–Al88 1.98, N107–Al88 2.01", "Me₂amd: N118–Al75 1.98, N122–Al88 1.99", "Me₂amd: N133–Al88 2.02, N137–Al75 1.93"], "rise_from_its_starting_place_Å": 1.95, "bader_charges_e": {"Al88": 2.56, "N103": -1.41, "N107": -1.41, "N118": -1.39, "N122": -1.4, "N133": -1.4, "N137": -1.44, "sum over the ligands": -2.54}, "gap_eV": {"r²SCAN+rVV10": 3.3, "HSE06-D3(BJ)": 3.95}, "band_edges_from_the_vacuum_eV": {"r²SCAN+rVV10": {"highest_filled": -4.15, "lowest_empty": -0.85}, "HSE06-D3(BJ)": {"highest_filled": -4.69, "lowest_empty": -0.74}}, "dipole_e_Å": 0.64, "positions_Å": "O61 0.71 5.61 14.75; O71 -2.14 6.39 16.54; Al75 -1.13 2.49 15.74; O82 1.28 8.05 15.53; Al88 -1.54 4.89 17.55; O90 -1.53 4.27 15.67; H100 0.75 8.85 15.62; H101 0.52 6.52 15.06; H102 -2.53 7.18 16.90; N103 0.26 5.65 17.88; C104 1.67 5.41 17.67; C105 -0.18 6.32 18.93; C106 0.68 7.19 19.80; N107 -1.48 6.11 19.14; C108 -2.21 6.81 20.16; H109 1.79 4.57 16.99; H110 2.19 5.15 18.61; H111 2.18 6.28 17.24; H112 0.95 6.67 20.72; H113 0.15 8.09 20.08; H114 1.60 7.46 19.28; H115 -3.14 6.29 20.36; H116 -1.66 6.87 21.11; H117 -2.47 7.84 19.87; N118 -2.71 2.06 16.85; C119 -2.76 0.67 17.33; C120 -3.64 2.87 17.39; C121 -5.00 2.32 17.74; N122 -3.39 4.15 17.63; C123 -4.49 4.99 18.06; H124 -1.79 0.20 17.13; H125 -2.92 0.63 18.41; H126 -3.53 0.06 16.85; H127 -5.12 1.29 17.45; H128 -5.75 2.91 17.21; H129 -5.20 2.42 18.81; H130 -5.32 4.99 17.34; H131 -4.90 4.69 19.03; H132 -4.14 6.02 18.16; N133 -0.97 3.32 18.69; C134 -1.51 3.31 20.04; C135 -0.03 2.45 18.38; C136 0.79 1.78 19.45; N137 0.21 2.18 17.10; C138 1.40 1.39 16.80; H139 -2.49 3.78 20.03; H140 -0.89 3.88 20.75; H141 -1.63 2.30 20.43; H142 0.58 0.71 19.50; H143 1.85 1.88 19.22; H144 0.61 2.21 20.43; H145 1.46 0.46 17.38; H146 2.32 1.96 16.95; H147 1.42 1.08 15.76"}, {"state": "H(Me₂amd)", "formula": "C₄H₁₀N₂", "other_starts_relaxed_by_dft_lie_higher_by_eV": [0.05], "bonded_neighbours_Å": {"H1": "N2 1.00"}, "bader_charges_e": {"H1": 0.39, "N6": -1.24}}, {"state": "the surface without its Al atom and with 3 H in its place", "formula": "Al₃₅H₉O₅₇", "other_starts_relaxed_by_dft_lie_higher_by_eV": [0.63, 0.64, 0.72, 0.78, 0.79], "bonded_neighbours_Å": {"H99": "O71 0.96", "H100": "O82 1.01", "H101": "O61 0.96", "O61": "H101 0.96, Al73 1.76", "O82": "H100 1.01, Al80 1.75, Al54 1.78", "Al54": "O79 1.78, O82 1.78, O56 1.88, O42 1.93, O89 1.96", "Al80": "O69 1.67, O82 1.75, O46 1.79, O76 1.82", "Al73": "O85 1.70, O61 1.76, O57 1.81, O76 1.83", "Al88": "O89 1.73, O56 1.75, O81 1.78, O78 1.82", "Al75": "O89 1.80, O71 1.81, O77 1.82, O79 1.85, O67 1.91", "Al63": "O48 1.81, O79 1.82, O66 1.86, O52 1.86, O77 1.94"}, "gap_eV": {"r²SCAN+rVV10": 4.41, "HSE06-D3(BJ)": 5.43}, "dipole_e_Å": -0.17, "positions_Å": "Al54 9.90 4.70 13.91; O61 11.55 8.04 15.50; Al63 10.73 1.31 13.69; O71 7.02 2.21 15.61; Al73 13.11 8.31 14.74; Al75 8.63 2.67 14.93; Al80 12.75 5.33 14.39; O82 11.09 5.69 14.79; Al88 7.49 5.47 14.79; H99 6.67 2.26 16.50; H100 10.97 6.64 15.09; H101 11.05 8.84 15.70"}, {"state": "Al(Me₂amd)₃", "formula": "AlC₁₂H₂₇N₆", "bonded_neighbours_Å": {"Al1": "N32 1.99, N6 1.99, N17 1.99, N2 1.99, N36 1.99, N21 1.99, C4 2.42, C34 2.42, C19 2.42"}, "bader_charges_e": {"Al1": 2.55, "N2": -1.42, "N6": -1.42, "N17": -1.42, "N21": -1.42, "N32": -1.42, "N36": -1.42}, "homo_lumo_gap_eV": {"r²SCAN+rVV10": 4.02, "HSE06-D3(BJ)": 4.25}, "positions_Å": "Al1 10.33 9.35 9.61; N2 10.95 10.86 10.74; C3 11.96 11.88 10.86; C4 10.08 10.56 11.69; C5 9.90 11.29 12.98; N6 9.37 9.49 11.34; C7 8.26 9.01 12.12; H8 12.56 11.87 9.96; H9 12.64 11.71 11.71; H10 11.54 12.89 10.97; H11 8.88 11.66 13.06; H12 10.06 10.61 13.82; H13 10.59 12.13 13.07; H14 7.45 9.74 12.21; H15 8.55 8.72 13.14; H16 7.85 8.13 11.63; N17 11.86 9.25 8.34; C18 12.35 9.67 7.06; C19 12.45 8.31 9.07; C20 13.76 7.68 8.71; N21 11.71 8.02 10.13; C22 12.15 7.15 11.19; H23 13.37 10.07 7.10; H24 12.34 8.86 6.32; H25 11.70 10.46 6.68; H26 13.68 7.20 7.73; H27 14.07 6.95 9.44; H28 14.53 8.45 8.62; H29 11.36 7.12 11.95; H30 12.32 6.12 10.86; H31 13.06 7.49 11.68; N32 9.02 10.31 8.46; C33 8.49 11.59 8.10; C34 8.47 9.17 8.08; C35 7.32 9.08 7.13; N36 9.08 8.14 8.65; C37 8.80 6.76 8.33; H38 8.47 11.76 7.02; H39 7.47 11.75 8.47; H40 9.12 12.37 8.54; H41 6.46 9.64 7.52; H42 7.01 8.06 6.94; H43 7.58 9.55 6.17; H44 9.49 6.14 8.90; H45 7.78 6.46 8.60; H46 8.95 6.52 7.27"}]}, "notes_on_the_results": {"doubts": ["In the surface with 2 Me₂amd on its Al atom and 2 H on its O atoms the ligands come within 2.7 Å of their periodic images, so its energy is that of a crowded layer.", "In the surface with 3 Me₂amd on its Al atom and 3 H on its O atoms the ligands come within 2.5 Å of their periodic images, so its energy is that of a crowded layer."]}, "run_times": ["r²SCAN+rVV10 relaxation in our DFT code, with the learned potential PET-MAD choosing the steps, 26 runs (99 to 147 atoms): 27 to 283 s each on 16 vCPUs (AMD EPYC, AMD EPYC 9755, Intel Xeon, Intel Xeon 6975P-C).", "r²SCAN+rVV10 single point in our DFT code, with a search for lower electronic states, 26 runs (99 to 147 atoms): 37 to 323 s each on 16 vCPUs (AMD EPYC, AMD EPYC 9755, Intel Xeon, Intel Xeon Platinum 8259CL).", "search for low forms with the learned potential PET-MAD and D3(BJ), 9 runs (101 to 147 atoms): 1,511 to 6,097 s each on 16 vCPUs (AMD EPYC, Intel Xeon).", "search for low forms with the learned potential PET-MAD and D3(BJ), 2 runs (99 atoms): 2,168 to 2,262 s each on 32 vCPUs (AMD EPYC).", "rev-vdW-DF2 single point in our DFT code, with a search for lower electronic states, 5 runs (99 to 147 atoms): 28 to 135 s each on 16 vCPUs (AMD EPYC, AMD EPYC 9755, Intel Xeon).", "RPBE single point in our DFT code, with a search for lower electronic states, 5 runs (99 to 147 atoms): 36 to 96 s each on 16 vCPUs (AMD EPYC, AMD EPYC 9755, Intel Xeon).", "HSE06-D3(BJ) single point in our DFT code, with a search for lower electronic states (99 atoms): 18 s on one H200.", "ωB97M-V single point in our DFT code, with a search for lower electronic states (99 atoms): 24 s on one H200.", "HSE06-D3(BJ) single point in our DFT code, with a search for lower electronic states, 2 runs (131 to 147 atoms): 15 s each on one H100.", "ωB97M-V single point in our DFT code, with a search for lower electronic states, 2 runs (131 to 147 atoms): 23 to 25 s each on one H100.", "search for a molecule's low forms with the learned potential OrbMol-v2, 2 runs (16 to 46 atoms): 80 to 192 s each on 8 vCPUs (AMD EPYC, Intel Xeon).", "r²SCAN+rVV10 relaxation of a molecule in our DFT code, with the learned potential OrbMol-v2 choosing the steps, 3 runs (16 to 46 atoms): 28 to 126 s each on 16 vCPUs (AMD EPYC).", "r²SCAN+rVV10 single point of a molecule in our DFT code, with a search for lower electronic states, 2 runs (16 atoms): 45 to 47 s each on 8 vCPUs (AMD EPYC).", "rev-vdW-DF2 single point of a molecule in our DFT code, with a search for lower electronic states (16 atoms): 47 s on 8 vCPUs (AMD EPYC).", "RPBE single point of a molecule in our DFT code, with a search for lower electronic states (16 atoms): 29 s on 8 vCPUs (AMD EPYC).", "HSE06-D3(BJ) single point of a molecule in our DFT code, with a search for lower electronic states, 2 runs (16 to 46 atoms): 27 to 147 s each on 16 vCPUs (AMD EPYC).", "ωB97M-V single point of a molecule in our DFT code, with a search for lower electronic states (16 atoms): 129 s on 16 vCPUs (AMD EPYC).", "HSE06-D3(BJ) single point in our DFT code, with a search for lower electronic states, 2 runs (101 atoms): 112 to 121 s each on 16 vCPUs (AMD EPYC).", "ωB97M-V single point in our DFT code, with a search for lower electronic states, 2 runs (101 atoms): 477 to 789 s each on 16 vCPUs (AMD EPYC, Intel Xeon).", "r²SCAN+rVV10 single point of a molecule in our DFT code, with a search for lower electronic states (46 atoms): 91 s on 16 vCPUs (AMD EPYC).", "rev-vdW-DF2 single point of a molecule in our DFT code, with a search for lower electronic states (46 atoms): 65 s on 16 vCPUs (Intel Xeon).", "RPBE single point of a molecule in our DFT code, with a search for lower electronic states (46 atoms): 68 s on 16 vCPUs (Intel Xeon).", "a run of our DFT code that needed more memory (46 atoms): 228 s on 16 vCPUs (Intel Xeon).", "ωB97M-V single point of a molecule in our DFT code, with a search for lower electronic states (46 atoms): 664 s on 32 vCPUs (AMD EPYC 9755)."]}